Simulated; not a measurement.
{"formula": "BaGdAgTe2Se", "space_group": "Cmcm", "property": "magnetic ground state among collinear orders", "method": {"name": "r²SCAN+rVV10", "program": "dft", "known_error": "On compounds whose moments are Gd's in our tests, it told rightly whether a magnet has a net moment or is an antiferromagnet in 74 of 88, and gave a net moment to 14 of the 68 antiferromagnets. Its competing phases and elements may have used any of our builds. Put on one zero, their energies agreed within 0.13 meV per atom in nine of ten, but about one magnetic run in fifty ended in another state."}, "notes": ["The moments are spins alone, and a site's is that within a sphere whose radius is about 0.4 of its atom's shortest bond.", "The values with spin–orbit coupling rest on a further run, with no atom moved and the spins started along c. All the others leave it out.", "Without spin–orbit coupling, a narrow gap in r²SCAN+rVV10 of a compound of Sb, Te, Hg or Tl can be too wide as well as too narrow.", "With spin–orbit coupling a gap in r²SCAN+rVV10 is usually too narrow, so it needn't be nearer the real one than the gap without."], "caution": "Some of these results are doubtful; see the notes after them.", "values": {"magnetic_order": "antiferromagnetic", "kind_of_order_is_decided_in_this_method": false, "net_moment_μB_per_formula_unit": 0.0, "site_moments_μB": {"Gd": [7.0, -7.0]}, "with_spin_orbit": {"sizes_of_spin_moments_μB": {"Gd": 6.98}}, "without_it_on_the_same_k_points": {"sizes_of_spin_moments_μB": {"Gd": 7.0}}, "list_of_orders": [{"order": "spins opposed in all of the Gd–Gd pairs at 4.47 Å, half at 5.49 Å and half at 7.73 Å", "energy_meV_per_magnetic_atom": -1.1}, {"order": "the ground state's order (spins opposed in none of the Gd–Gd pairs at 4.47 Å, all at 5.49 Å and all at 7.73 Å)", "energy_meV_per_magnetic_atom": -0.8}, {"order": "spins opposed in all of the Gd–Gd pairs at 4.47 Å, all at 5.49 Å and half at 7.73 Å", "energy_meV_per_magnetic_atom": -0.8}, {"order": "spins opposed in none of the Gd–Gd pairs at 4.47 Å, half at 5.49 Å and all at 7.73 Å", "energy_meV_per_magnetic_atom": -0.7}, {"order": "parallel spins", "energy_meV_per_magnetic_atom": 0}]}, "structure": {"cell": {"a": 4.47, "b": 14.803, "c": 10.985}, "sites": [["Ag", "4c", 0, 0.4738, 0.25], ["Ba", "4c", 0, 0.7372, 0.25], ["Gd", "4a", 0, 0, 0], ["Te", "8f", 0, 0.3575, 0.0526], ["Se", "4c", 0, 0.0735, 0.25]], "relaxed_in": "r²SCAN+rVV10", "starting_structure": "a calculated one from the Open Quantum Materials Database"}, "ground_state": {"method": "r²SCAN+rVV10", "program": "dft", "energy_above_hull_meV_per_atom": 1}, "notes_on_the_results": {"notes": ["By their coarse meshes of k-points, the list's energies can be several meV off.", "The magnetic order is undecided, since the lowest states are too close to rank with confidence. One of them has a net moment of 7.0 μB per formula unit, and the values are for another. Spins are parallel out to 4.47 Å, and opposed in all of the Gd–Gd pairs at 5.49 Å and in all at 7.08 Å. The spins form alternating (011) layers, 4.4 Å apart.", "This is the lowest state found from nine collinear starts. The list's distances and energies, per Gd, are from rougher runs with fewer k-points, on the structure relaxed from parallel spins. With the full k-points, and relaxed only where that promised a gain, this state lies 0.5 meV per Gd below parallel spins. Relaxing this order promised next to no gain, so its structure is the one to which the parallel start relaxed. The order that is lowest in the list ends 0.1 meV per Gd above this one. The gap depends on the order: in r²SCAN+rVV10 and on the same k-points, another state, with a net moment of 7.0 μB per formula unit, has a gap that is 0.22 eV narrower. The list leaves out further states, from −0.7 up.", "The ground state's band edges weren't searched for again with spin–orbit coupling, so its gap with that may be too wide."]}}